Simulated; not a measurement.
{"formula": "Pd12Cu5Au", "space_group": "C2/m", "property": "Mössbauer parameters", "of": {"nucleus": "197Au"}, "method": {"name": "r²SCAN", "program": "dft", "known_error": "Those of linear gold(I) were 11 to 38% too small, and those of square-planar gold(III) up to 1.9 mm/s off, most of all where the measured one is near zero."}, "notes": ["Spin–orbit coupling is left out, which can move the gradients at and beside Au. In our tests it moved some heavy elements' by next to nothing, and Bi's in Bi₂Se₃ by over half."], "values": {"sites": {"Au": {"isomer_shift_mm_per_s": null, "quadrupole_splitting_mm_per_s": -0.5, "Vzz_1e21_V_per_m2": -4.63, "asymmetry": 0.32, "Vzz_axis": "at 40° to its shortest bond (to Pd)"}}}, "structure": {"cell": {"a": 14.071, "b": 8.22, "c": 4.687, "beta": 109.03}, "sites": [["Pd", "4g", 0, 0.33, 0], ["Pd", "4h", 0, 0.159, 0.5], ["Pd", "8j", 0.1666, 0.1613, 0.9953], ["Pd", "8j", 0.1699, 0.3354, 0.4999], ["Cu", "2a", 0, 0, 0], ["Cu", "4i", 0.1656, 0, 0.4941], ["Cu", "4i", 0.3313, 0, 0.9934], ["Au", "2d", 0, 0.5, 0.5]], "relaxed_in": "r²SCAN", "starting_structure": "a calculated one from the Alexandria database"}, "ground_state": {"method": "r²SCAN", "program": "dft", "energy_above_hull_meV_per_atom": 26, "magnetic_order": "none"}, "notes_on_the_results": {"notes": ["The parameters are for atoms at rest. Velocities are for the γ ray of 77.3 keV. The splitting has the sign of eQVzz, for the ground level's tabulated quadrupole moment Q of +547 mb (Stone, IAEA, INDC(NDS)-0833, 2021).", "At Au the isomer shift comes out as +1.76 mm/s.", "At Au, a coarser mesh of k-points changes the quadrupole splitting by 0.04 mm/s.", "By Löwdin's projections in the DFT code, Au's d orbitals hold 9.69 electrons, and dxy + dx²−y² − (dxz + dyz)/2 − dz² is +0.01, with z along the axis of Vzz. These counts move charge from anions to cations, so they compare only between sites with like neighbours, and to about 0.03 electron. A positive imbalance makes Vzz more positive, but uneven p orbitals, which aren't counted, often outweigh it.", "The isomer shift is against a source in Pt, from the density at the nucleus by a straight line that is fitted to the measured shifts of 12 sites. It misses those by nearly a fifth of their range, so the shift isn't given as a value."]}, "run_times": {"this_property": ["r²SCAN single point with electric field gradients (18 atoms, 768 k-points): 2.1 min on 16 vCPUs (Intel Xeon).", "r²SCAN single point with electric field gradients on a coarser k-mesh as a check (18 atoms, 324 k-points): 61 s on 4 vCPUs (Intel Xeon).", "r²SCAN single point (18 atoms, 768 k-points): 2.8 min on 16 vCPUs (Intel Xeon).", "Together these used 84 vCPU-minutes."]}}